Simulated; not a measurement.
{"formula": "Ca2Ir3CuGe4", "space_group": "P-4m2", "property": "optical response and colour of a metal", "method": {"name": "r²SCAN", "program": "dft", "known_error": "In our tests on 21 metals, its reflectance near 633 nm missed the measured one by 4 percentage points in the median, but by 19 to 28 in copper, TiN and AuAl₂, and in an earlier test by 38 in VN."}, "notes": ["The spectrum is that of independent particles, without local fields or spin–orbit coupling. The free electrons' damping isn't calculated, but taken as 0.1 eV. The transitions between bands are smeared by 0.1 eV, and their lifetimes, which would smooth peaks and dips, are left out.", "A reflectance is a flat surface's at normal incidence, and the colour is that of its mirror reflection in daylight. They and ε are means over polarisations. The film is free-standing and has that mean ε, and the sunlight is AM1.5G. The sphere is far smaller than the wavelength, and a value for a range is a mean over photon energy.", "The lowest plasmon is taken as the first energy at which ε₁ rises through zero with an ε₂ under 2, or under 5 if that zero is sharp. The strongest peak of energy loss can lie far higher. Over 8 eV ε₁ often grazes zero, so the plasmon can be many eV wide, and another zero could have counted. Its energy hasn't been tested against measurement."], "structure": {"cell": {"a": 4.207, "c": 10.141}, "sites": [["Ca", "2g", 0, 0.5, 0.2509], ["Ir", "1a", 0, 0, 0], ["Ir", "2g", 0, 0.5, 0.6293], ["Cu", "1b", 0.5, 0.5, 0], ["Ge", "1c", 0.5, 0.5, 0.5], ["Ge", "1d", 0, 0, 0.5], ["Ge", "2g", 0, 0.5, 0.8713]], "relaxed_in": "r²SCAN", "starting_structure": "a calculated one from the Alexandria database"}, "values": {"unscreened_plasma_energy_of_free_electrons_eV": 4.18, "least_unscreened_plasma_energy_over_polarisations_eV": 2.84, "polarisation_of_plasmon_and_onset": "across c", "lowest_plasmon_eV": 16.81, "interband_onset_eV": null, "reflectance_percent": {"450 nm": 47, "550 nm": 54, "633 nm": 70, "650 nm": 71}, "permittivity_at_633_nm": {"ε1": -11, "ε2": 10}, "interband_ε2": {"0.5 eV": 82, "0.75 eV": 57, "1 eV": 45, "1.25 eV": 36, "1.5 eV": 24, "2 eV": 9.1, "3 eV": 7.1, "5 eV": 5.6}, "plasmonic_quality_−ε1/ε2_at_633_nm": 1.1, "colour_CIELAB": {"L*": 80, "a*": 7, "b*": 10, "C*": 12}, "sunlight_absorbed_by_an_opaque_piece_percent": 34, "daylight_through_a_10_nm_film_percent": 41, "width_of_hyperbolic_range_eV": 0.0, "absorption_of_a_small_sphere_in_water_um2_per_um3": {"400 to 700 nm": 27, "700 to 1350 nm": 4.0}, "mean_interband_ε2_from_800_to_2500_nm": 46}, "ground_state": {"method": "r²SCAN", "program": "dft", "energy_above_hull_meV_per_atom": 82, "magnetic_order": "none"}, "notes_on_the_results": {"notes": ["The free electrons' plasma energy is 4.18 eV (4.7 across c and 2.8 along c). The plasmon is given for light polarised across c, where the crystal conducts best. That polarisation's ε₁ first rises through zero at 3.08 eV, but with an ε₂ of 6.9 that is too damped to count as a plasmon. The lowest zero that is sharp, or has little loss, is the plasmon at 16.81 eV.", "For light polarised across c, the ε₂ of the transitions between bands is already over 1 at 0.3 eV, the lowest energy that is looked at, so no onset is given. A clear window, in which it stays under 1 just above the plasmon, is looked for only where the plasmon lies under 5 eV.", "At 633 nm, by axis, ε is −8.8 + 9.2i across c and −16 + 11i along c. Depending on the polarisation, it reflects 66% across c and 77% along c, a contrast of 11 points.", "The absorption of a small sphere of it in water has no strong, clear peak between 0.5 and 5 eV. The sphere's plasmon needs ε₁ near −3.5 and a small ε₂.", "From 3.08 eV to 3.69 eV, ε₁ is negative for one polarisation and positive for another, and that is the widest of several such stretches. But to count as hyperbolic it has to be larger in size than ε₂ in both, and no such range is 0.05 eV wide. Within that stretch it comes nearest at 3.36 eV, where ε is 0.86 + 7.5i across c and −2.0 + 6.0i along c."]}, "run_times": {"this_property": ["r²SCAN single point with independent-particle optics (10 atoms, 300 k-points, 75-point k-mesh for the optics, 155 bands, k·p interpolation between the k-points): 2.4 min on 4 vCPUs (Intel Xeon)."]}}